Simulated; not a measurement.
{"formula": "SrPd11Si", "space_group": "C2/m", "property": "relaxed structure and formation energy", "method": {"name": "r²SCAN", "program": "dft", "known_error": "On alloys and other crystals with few anions or none in our tests, it missed measured formation enthalpies by 0.05 eV per atom and volumes by 1.5% on average. Its competing phases and elements may have used any of our builds. Put on one zero, their energies agreed within 0.13 meV per atom in nine of ten, but about one magnetic run in fifty ended in another state."}, "notes": ["A learned potential took the relaxation's first steps, and DFT finished it. No distortion of lower symmetry was looked for, except any that an order of spins or orbitals brings, so the crystal may be unstable against one.", "The hull is built from a list of measured and predicted phases of these elements, in the same method. Most of those were relaxed by a learned potential and then loosely by DFT, which in a few left the potential's cell as it was.", "In our tests the cohesive energies of 22 transition metals missed by 0.4 eV per atom on average, and a compound carries its elements' errors in proportion.", "The states at the Fermi level are averaged over about 0.1 eV.", "A label such as Pd1 counts that element's sites, in the structure's order.", "The formation energy is relative to fcc Sr (ferromagnetic in r²SCAN, unlike the real metal; the moments lower that metal by about 8 meV per Sr atom), fcc Pd (ferromagnetic in r²SCAN, unlike the real metal; the moments lower that metal by about 10 meV per Pd atom) and diamond Si.", "Our list of phases has no other structure of this formula, so none was compared."], "structure": {"cell": {"a": 5.184, "b": 12.909, "c": 6.698, "beta": 107.45}, "sites": [["Sr", "2a", 0, 0, 0], ["Pd", "2c", 0, 0, 0.5], ["Pd", "4e", 0.25, 0.25, 0], ["Pd", "8j", 0.0844, 0.3913, 0.2448], ["Pd", "8j", 0.1356, 0.1802, 0.3486], ["Si", "2d", 0, 0.5, 0.5]], "relaxed_in": "r²SCAN", "before_relaxation": {"source": "a calculated one from the Alexandria database", "space_group": "C2/m", "cell": {"a": 5.23, "b": 13.013, "c": 6.779, "beta": 107.51}, "sites": [["Sr", "2a", 0, 0, 0], ["Pd", "2c", 0, 0, 0.5], ["Pd", "4e", 0.25, 0.25, 0], ["Pd", "8j", 0.0848, 0.3914, 0.2437], ["Pd", "8j", 0.1375, 0.1797, 0.3489], ["Si", "2d", 0, 0.5, 0.5]]}}, "values": {"formation_energy_eV_per_atom": -0.335, "energy_above_hull_meV_per_atom": 32, "cohesive_energy_eV_per_atom": 4.3, "band_gap_eV": 0.0, "states_at_fermi_level_per_eV_per_atom": 0.89, "unenhanced_sommerfeld_coefficient_mJ_per_K2_per_mol_of_atoms": 2.09, "density_g_per_cm3": 9.99, "volume_Å3_per_atom": 16.44, "magnetic_order": "none", "dimensions_of_bonding": 3, "is_polar": false, "nearest_neighbours_Å": {"Pd–Si": 2.35, "Pd–Pd": 2.59, "Sr–Pd": 3.22}, "neighbours": {"Sr": "18 Pd at 3.22 to 3.48 Å and 2 Si at 3.57 Å", "Pd1": "2 Si at 2.59 Å, 8 Pd at 2.71 Å and 2 Sr at 3.35 Å", "Pd2": "10 Pd at 2.59 to 2.76 Å and 2 Sr at 3.48 Å [icosahedron]", "Pd3": "1 Si at 2.35 Å, 9 Pd at 2.70 to 3.13 Å and 2 Sr at 3.29 and 3.38 Å", "Pd4": "11 Pd at 2.71 to 3.16 Å, 1 Si at 2.98 Å and 1 Sr at 3.22 Å", "Si": "10 Pd (4 at 2.35, 2 at 2.59 and 4 at 2.98 Å) and 2 Sr at 3.57 Å"}, "lowest_mixture_of_other_formulas": [{"formula": "SrPd5", "space_group": "P6/mmm", "share_of_atoms": 0.462, "formation_energy_eV_per_atom": -0.382, "structure_is_from": "the Materials Project"}, {"formula": "Pd9Si2", "space_group": "Pnma", "share_of_atoms": 0.423, "formation_energy_eV_per_atom": -0.451, "structure_is_from": "the Materials Project"}, {"formula": "Pd", "share_of_atoms": 0.115}], "energy_above_that_mixture_meV_per_atom": 32}, "notes_on_the_results": {"notes": ["No lower state came from starting with parallel or opposed spins."]}, "run_times": {"relaxation_and_ground_state": ["The learned potential PET-MAD, first guess at the structure, which DFT may not use (13 atoms): 14 s on 4 vCPUs (Intel Xeon).", "r²SCAN single point, 2 runs (13 atoms): 26 s (160 k-points, light settings) and 40 s (48 k-points, spin-polarised) on 4 vCPUs (Intel Xeon).", "r²SCAN single point, 19 runs (13 atoms): from 12 s to 75 s (both of those: 160 k-points, spin-polarised, light settings) on 16 vCPUs, summing to 7.5 min.", "r²SCAN relaxation (13 atoms, 192 k-points, 6 steps): 27 s on 16 vCPUs (Intel Xeon).", "r²SCAN single point with band energies (13 atoms, 240 k-points, bands at 335 k-points): 40 s on 16 vCPUs (Intel Xeon).", "Together these used 2.4 vCPU-hours."]}}